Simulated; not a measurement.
{"formula": "LaRuZn11", "space_group": "C2/m", "property": "orbital make-up of the electronic states", "method": {"name": "r²SCAN, with Löwdin's projections of the states", "program": "our DFT code", "known_error": "In our tests on 61 crystals, our DFT code and VASP agreed within 0.05 eV on a centre and 1 point on a share nine times in ten, but another choice of orbitals often changes a share by 10 to 60% of itself, and typically moves a centre by 0.1 eV, or by 0.3 for an early metal's d and 0.7 for a metal's p."}, "notes": ["Our DFT code projects the states on free atoms' orbitals, made orthogonal by Löwdin's method, and our own script averages over energy, so counts and shares are approximate.", "A shell's centre is the mean energy of the middle 80% of its filled states, over all its element's atoms, and its marks are the means around their 10% and 90% points. Its count includes its share of the bonds, so a formally empty shell has one too.", "In our tests against measurement (in arXiv:1505.05245 and arXiv:2007.11150), r²SCAN put the d states of Zn and Cd 1.6 to 3.2 eV too high.", "Energies are from the Fermi level, and states are counted down to −12 eV, or −17 for La 5d and Zn 3d. A shell may have gaps between its marks, so its centre is a mean and needn't be a level. Weight in a distant band can pull a mark far out, and the centre too.", "Densities of states are of both spins, and are converged to about 5%, except beside narrow peaks and in dips. Those at the Fermi level are averaged over about 0.1 eV, so beside a steep edge they take in its tail.", "The d shell of La is wide enough to take in part of the neighbours' states, so its weight in the filled states and at the Fermi level can be too high.", "The f shell of La is empty in the free atom, so its count is mixed in from other states, and its weight in the filled states and at the Fermi level depends much on the projection."], "caution": "Some of these results are doubtful; see the notes after them.", "values": {"filled_shells": {"La 5d": {"electrons_per_atom": 3.2, "centre_eV": -2.25, "lower_mark_eV": -6.6, "upper_mark_eV": -0.3}, "La 4f": {"electrons_per_atom": 0.2, "centre_eV": -1.69, "lower_mark_eV": -5.8, "upper_mark_eV": -0.2}, "Ru 4d": {"electrons_per_atom": 8.0, "centre_eV": -2.06, "lower_mark_eV": -4.8, "upper_mark_eV": -0.6}, "Zn 3d": {"electrons_per_atom": 10.0, "centre_eV": -7.57, "lower_mark_eV": -8.2, "upper_mark_eV": -7.0}}, "states_at_the_fermi_level_per_eV_per_atom": 0.36, "mean_states_per_eV_per_atom_in_ranges_from_the_fermi_level": {"−1.5 to 0 eV": 0.42, "−0.3 to 0 eV": 0.4, "0 to 0.3 eV": 0.32, "0 to 1.5 eV": 0.32}, "shares_at_the_fermi_level_percent": {"Ru 4d": 22, "La 5d": 21, "Zn 3d": 2, "La 4f": 2, "the rest": 53}, "states_at_the_fermi_level_per_eV_per_atom_of_its_element": {"La 5d": 0.96, "La 4f": 0.091, "Ru 4d": 1.03, "Zn 3d": 0.009}}, "structure": {"cell": {"a": 5.075, "b": 12.886, "c": 6.753, "beta": 111.69}, "sites": [["La", "2a", 0, 0, 0], ["Ru", "2c", 0, 0, 0.5], ["Zn", "2d", 0, 0.5, 0.5], ["Zn", "4e", 0.25, 0.25, 0], ["Zn", "8j", 0.118, 0.3841, 0.2293], ["Zn", "8j", 0.1586, 0.1752, 0.3607]], "relaxed_in": "r²SCAN", "starting_structure": "a calculated one from the Alexandria database"}, "ground_state": {"method": "r²SCAN", "program": "our DFT code", "energy_above_hull_meV_per_atom": 48, "magnetic_order": "none"}, "notes_on_the_results": {"notes": ["Within 1.5 eV of the Fermi level the density of states, per eV and atom and averaged over about 0.1 eV, is highest (0.55) at −0.85 eV. Within 1.5 eV of the Fermi level it is lowest (0.27) at +1.35 eV.", "The rest of the states lies in shells that aren't named, such as most elements' outer s, or in no orbital, as between the atoms. At the Fermi level it is so large that the named shells are a poor description. Most metals' empty p shells aren't projected on, so their neighbours' counts and shares take in part of that weight."]}, "run_times": {"this_property": ["Our DFT code, r²SCAN single point with density of states (13 atoms, 384 k-points, 2,475-point k-mesh for the density of states): 78 s on 16 vCPUs (AMD EPYC)."]}}